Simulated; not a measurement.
{"formula": "Y4Pd3Ge", "space_group": "Pmm2", "property": "plasma frequency and Fermi velocity", "method": {"name": "r²SCAN", "program": "The DFT code and BoltzTraP2 26.3.1", "known_error": "In our tests on 28 metals, its plasma frequencies missed the measured ones by 13% in the median and were mostly too high, most of all in the magnets Fe and FeSn, at 1.7 and 2.6 times the measured."}, "notes": ["BoltzTraP2 interpolated the bands from 504 irreducible k-points. The sums over the Fermi surface are at 300 K, without spin–orbit coupling. The plasma frequency is Drude's, unscreened. All electrons are taken to have one mean free path λ, which isn't calculated. Correlations that make electrons heavier are left out."], "structure": {"cell": {"a": 3.902, "b": 4.343, "c": 10.699}, "sites": [["Y", "1a", 0, 0, 0], ["Y", "1b", 0, 0.5, 0.2773], ["Y", "1c", 0.5, 0, 0.498], ["Y", "1d", 0.5, 0.5, 0.7749], ["Pd", "1a", 0, 0, 0.7217], ["Pd", "1b", 0, 0.5, 0.5534], ["Pd", "1c", 0.5, 0, 0.2185], ["Ge", "1d", 0.5, 0.5, 0.0546]], "relaxed_in": "r²SCAN", "starting_structure": "a calculated one from the Alexandria database"}, "values": {"plasma_frequency_eV": 3.31, "rms_fermi_velocity_1e5_m_per_s": 3.79, "resistivity_times_mean_free_path_1e-16_ohm_m2": 19.3, "lowest_plasma_frequency_eV": 1.88, "highest_plasma_frequency_eV": 3.97, "resistivity_times_mean_free_path_along_best_axis_1e-16_ohm_m2": 13.9, "resistivity_times_mean_free_path_along_worst_axis_1e-16_ohm_m2": 50.3}, "ground_state": {"method": "r²SCAN", "program": "dft", "energy_above_hull_meV_per_atom": 24, "magnetic_order": "none"}, "notes_on_the_results": {"notes": ["The plasma frequency is 3.97 eV along a, 3.69 along b and 1.88 along c, with a root mean square of 3.31. On their own k-mesh, these sums have 0.66 states per eV and atom at the Fermi level.", "The resistivity times λ is 13.9 × 10⁻¹⁶ Ω m² along a, 15.7 along b and 50.3 along c, with a harmonic mean of 19.3."]}, "run_times": {"this_property": ["r²SCAN single point with band energies (8 atoms, 240 k-points, bands at 90 k-points): 25 s on 4 vCPUs (AMD EPYC).", "r²SCAN single point with band energies, 4 runs (8 atoms, 240 k-points): from 14 s (bands at 210 k-points) to 20 s (bands at 504 k-points) on 16 vCPUs (AMD EPYC), summing to 71 s.", "BoltzTraP2, band interpolation and Boltzmann transport, 3 runs (8 atoms, 6 bands): from 4 s (90 irreducible k-points) to 4 s (504 irreducible k-points) on 4 vCPUs (AMD EPYC), summing to 12 s.", "Together these used 21 vCPU-minutes."]}}